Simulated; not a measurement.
{"formula": "Ca2Au3Ga5", "space_group": "Ibam", "property": "optical response and colour of a metal", "method": {"name": "r²SCAN", "program": "dft", "known_error": "In our tests on 21 metals, its reflectance near 633 nm missed the measured one by 4 percentage points in the median, but by 19 to 28 in copper, TiN and AuAl₂, and in an earlier test by 38 in VN."}, "notes": ["The spectrum is that of independent particles, without local fields or spin–orbit coupling. The free electrons' damping isn't calculated, but taken as 0.1 eV. The transitions between bands are smeared by 0.1 eV, and their lifetimes, which would smooth peaks and dips, are left out.", "A reflectance is a flat surface's at normal incidence, and the colour is that of its mirror reflection in daylight. They and ε are means over polarisations. The film is free-standing and has that mean ε, and the sunlight is AM1.5G. The sphere is far smaller than the wavelength, and a value for a range is a mean over photon energy.", "r²SCAN puts the filled d bands of Au too high, so any transitions from them begin too low, in a true metal by some tenths of an eV.", "The lowest plasmon is taken as the first energy at which ε₁ rises through zero with an ε₂ under 2, or under 5 if that zero is sharp. The strongest peak of energy loss can lie far higher. Over 8 eV ε₁ often grazes zero, so the plasmon can be many eV wide, and another zero could have counted. Its energy hasn't been tested against measurement."], "structure": {"cell": {"a": 11.044, "b": 11.96, "c": 6.052}, "sites": [["Ca", "8j", 0.2524, 0.1249, 0], ["Au", "4a", 0, 0, 0.25], ["Au", "8j", 0.1353, 0.3737, 0], ["Ga", "4b", 0.5, 0, 0.25], ["Ga", "8g", 0, 0.2462, 0.25], ["Ga", "8j", 0.138, 0.8763, 0]], "relaxed_in": "r²SCAN", "starting_structure": "a calculated one from the Alexandria database"}, "values": {"unscreened_plasma_energy_of_free_electrons_eV": 4.62, "least_unscreened_plasma_energy_over_polarisations_eV": 4.43, "polarisation_of_plasmon_and_onset": "none, as they are those of the mean ε", "lowest_plasmon_eV": 12.83, "interband_onset_eV": null, "reflectance_percent": {"450 nm": 53, "550 nm": 61, "633 nm": 62, "650 nm": 63}, "permittivity_at_633_nm": {"ε1": -8.2, "ε2": 15}, "interband_ε2": {"0.5 eV": 107, "0.75 eV": 49, "1 eV": 31, "1.25 eV": 22, "1.5 eV": 19, "2 eV": 15, "3 eV": 9.0, "5 eV": 5.6}, "plasmonic_quality_−ε1/ε2_at_633_nm": 0.53, "colour_CIELAB": {"L*": 82, "a*": -2, "b*": 7, "C*": 7}, "sunlight_absorbed_by_an_opaque_piece_percent": 31, "daylight_through_a_10_nm_film_percent": 29, "width_of_hyperbolic_range_eV": 0.0, "absorption_of_a_small_sphere_in_water_um2_per_um3": {"400 to 700 nm": 22, "700 to 1350 nm": 4.5}, "mean_interband_ε2_from_800_to_2500_nm": 39}, "ground_state": {"method": "r²SCAN", "program": "dft", "energy_above_hull_meV_per_atom": 0, "magnetic_order": "none"}, "notes_on_the_results": {"notes": ["The free electrons' plasma energy is 4.62 eV (4.4 along a, 4.6 along b and 4.8 along c). With the transitions between bands, the lowest plasmon lies at 12.83 eV, where the mean ε₁ rises through zero and ε₂, with the free electrons' part, is 0.90.", "The mean ε₂ of the transitions between bands is already over 1 at 0.3 eV, the lowest energy that is looked at, so no onset is given. A clear window, in which it stays under 1 just above the plasmon, is looked for only where the plasmon lies under 5 eV.", "At 633 nm, depending on the polarisation, it reflects 59% along a, 64% along b and 63% along c, a contrast of 5 points.", "The absorption of a small sphere of it in water has no strong, clear peak between 0.5 and 5 eV, but rises to 92 μm² per μm³ by 5 eV. The sphere's plasmon needs ε₁ near −3.5 and a small ε₂."]}, "run_times": {"this_property": ["r²SCAN single point with independent-particle optics (20 atoms, 144 k-points, 280 bands, k·p interpolation between the k-points): 1.9 min on 16 vCPUs (Intel Xeon)."]}}